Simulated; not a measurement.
{"formula": "TaCoSn", "space_group": "F-43m", "property": "point defect", "of": {"defect": "Ge on Sn's site"}, "method": {"name": "r²SCAN supercell at one k-point, searched from several starting structures in PBEsol, corrected for its size, and set against HSE06's band edges", "program": "VASP 6.6.1, with our DFT code for the band edges and the permittivity, and pydefect 0.10.1 for the correction"}, "notes": ["An electron that might trap itself beside it wasn't sought. Only the nearest neighbours are listed, so longer bonds may be left out. HSE06 may make the gap of a non-magnetic compound of Co far too wide, as it does pyrite's by over 1 eV, so levels may lie nearer one edge or both than is given. The edges' error also passes into the formation energies of charged states, and of those with a shallow or localised carrier.", "The remaining notes are on the crystal's structure and ground state.", "In an intermetallic compound, boride, carbide or silicide of a transition metal, the gap in r²SCAN can be too wide as well as too narrow."], "structure": {"cell": {"a": 5.919}, "sites": [["Ta", "4a", 0, 0, 0], ["Co", "4c", 0.25, 0.25, 0.25], ["Sn", "4b", 0.5, 0.5, 0.5]], "relaxed_in": "r²SCAN", "starting_structure": "a calculated one from the Materials Cloud three-dimensional crystals database, as copied in the data set Massive Atomic Diversity"}, "values": {"host_band_gap_eV": 1.52, "stable_charges": [0], "transition_levels": [], "formation_energy_with_fermi_level_at_valence_band_top_eV": {"0": 0.24}, "formation_energy_with_fermi_level_in_mid_gap_eV": 0.24, "growth_for_these_energies": {"favours_the_defect": "most", "chemical_potentials_from_elements_at_0_K_eV": {"Ge": -0.68, "Sn": 0.0}, "in_equilibrium_with": ["solid TaCoGe from Alexandria"]}}, "ground_state": {"method": "r²SCAN", "program": "our DFT code", "energy_above_hull_meV_per_atom": 0, "magnetic_order": "none"}, "notes_on_the_results": {"notes": ["Charges from +2 to −2 were calculated, in a supercell of 48 atoms whose images lie 10.3 Å apart. There, at one mean-value k-point, away from Γ, VASP relaxed 15 defect structures with PBEsol, and then, with r²SCAN, the best at each charge that the defect held. A relaxation stops, often at its first step in the second functional, once it is predicted to gain under 4 meV more in the first or 8 meV in the second, and that gain is counted. One that runs out of steps may have up to 50 meV left. The size correction (after Kumagai and Oba) uses a static permittivity of 29.", "Aligned by the mean electrostatic potential, HSE06's valence-band top lies 0.41 eV below r²SCAN's, and its conduction-band bottom 0.09 eV below r²SCAN's, whose gap is 1.20 eV with the supercell's settings. These values leave out spin–orbit coupling, which narrows the ground state's gap by 0.02 eV. Unless it is said below, a deep level stays put while those edges move, so its depth changes by that edge's shift.", "The defect is neutral at every Fermi level, with no level in the gap.", "At a charge of 0, it has 4 Co at 2.49 Å and 6 Ta at 2.91 Å, where Sn had 4 Co at 2.56 Å and 6 Ta at 2.96 Å."], "on_the_method": {"known_error": "This sort of defect wasn't checked systematically, but donors' levels deeper than 0.1 eV were 0.4 eV from measured ones on average, and anion vacancies' 0.6 eV; formation energies were 0.5 eV off for Schottky and Frenkel pairs, nearly all in halides, and a like calculation of neutral oxygen vacancies was 0.8 eV off."}}, "run_times": {"this_property": ["Our DFT code, r²SCAN single point (3 atoms, 6×6×6 k-mesh): 5 s on 4 vCPUs (Intel Xeon).", "Our DFT code, HSE06 single point with band energies (3 atoms, 7×7×7 k-mesh, bands at 4 k-points): 23 s on 16 vCPUs (Intel Xeon).", "Our DFT code, r²SCAN single point with band energies (3 atoms, 7×7×7 k-mesh, bands at 4 k-points): 5 s on 4 vCPUs (Intel Xeon).", "Our DFT code, r²SCAN DFPT Γ-point phonons, permittivity and Born charges with their ground state (3 atoms, 7×7×7 k-mesh, further k-points of its own for the field's response): 10 s on 4 vCPUs (Intel Xeon).", "pydefect, finite-size charge corrections, 12 runs: 2 to 3 s each on 4 vCPUs (AMD EPYC), summing to 28 s.", "Its runs, timed or not, include those on the perfect crystal, and any on an element, but not those behind its hull of competing phases."]}}